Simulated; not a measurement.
{"material": "amorphous Zn₅₇Ga₄₃ oxide", "family": "amorphous oxide semiconductors", "design": {"base": "Zn", "second": "Ga", "second_percent": 43, "third": null, "third_percent": 0, "fourth": null, "fourth_percent": 0}, "nominal_atomic_percent": {"Ga": 19.41, "O": 54.85, "Zn": 25.73}, "method": "One cell of this glass, which learned potentials quenched from the melt and DFT then relaxed. One cell's values scatter about the glass's. Springs kept the hot anions from pairing. So fast a quench leaves more disorder than a real glass has, and the composition may really crystallise or unmix. VASP then calculated the cells in r²SCAN+rVV10 at one k-point, without spin. A cell counts as relaxed if no force is over 0.15 eV/Å. A learned potential proposes how the ions follow a strain or a field, and directions in which it slides are pinned. That can leave one cell's modulus a fifth too high. The moduli are Voigt's averages, an upper bound. Neighbours are counted within 1.32 times the cation's usual distance to its three nearest anions, and their means are over the cations. The mean bond length averages each kind of bond's median. The formation energy is from the elements' crystals and molecules, whose runs had their own cutoff and k-meshes, with no correction. The electrons' responses are plain r²SCAN's. The spectrum is of independent electrons on a finer mesh, with the empty bands raised by HSE06's shift. Tauc's line is fitted where α is 30,000 to 200,000 per cm, and no gap is given where it ends well below the cells' lowest transitions. The index is at 633 nm, from ε∞ in a finite field, with that spectrum's dispersion.", "check_against_measurements": {"summary": "Against measurements on dense films and bulk glasses of oxides and oxynitrides, this method's mean error, and its root-mean-square error in a change, were: density 1% low and 5% (45 cases); Young's modulus 18% low and 21% (29 cases); index 1% high and 3% (34 cases); dielectric constant κ 3% low and 37% (76 cases); Tauc gap 13% low and 23% (31 cases, and 1 with no value). Over amorphous materials of all sorts, they were 1% high and 2% for 50 bond lengths, and 1% high and 13% for 53 coordination numbers. No formation energy or thermal conductivity was compared.", "properties": {"density": {"bar": "met", "least_change_taken_as_resolved": "12%"}, "Young's modulus": {"bar": "missed, with an error in a change of 21% (23% among films), against a bar of 11% and 64% for predicting no change", "least_change_taken_as_resolved": "26%"}, "refractive index": {"bar": "missed, with an error in a change of 4.1% among films, against a bar of 3.5% and 19% for predicting no change", "least_change_taken_as_resolved": "7%"}, "dielectric constant κ": {"bar": "missed, with an error in a change of 37% (45% among films), against a bar of 15% and 90% for predicting no change", "least_change_taken_as_resolved": "57%"}, "mean bond length": {"bar": "missed, with an error in a change of 2.7% among films, against a bar of 2% and 22% for predicting no change", "least_change_taken_as_resolved": "4%"}, "mean coordination number": {"bar": "missed, with an error in a change of 13% (15% among films), against a bar of 10% and 69% for predicting no change", "least_change_taken_as_resolved": "17%"}}}, "atoms_in_the_cell": {"Ga": 20, "O": 57, "Zn": 27}, "density_g_per_cm3": 5.371, "youngs_modulus_gpa": 104.506, "mean_coordination": 4.362, "mean_bond_length_angstrom": 1.945, "formation_energy_ev_per_atom": -1.773, "bulk_modulus_gpa": 104.501, "shear_modulus_gpa": 39.19, "failures": [], "structure_from_the_learned_potential": {"cubic_cell_side_angstrom": 10.84, "positions_angstrom": {"Ga": [[3.705, 6.77, 0.62], [2.577, 9.915, 7.807], [0.634, 0.283, 1.417], [5.707, 5.652, 5.92], [1.144, 0.123, 5.577], [10.704, 3.319, 4.642], [1.84, 4.647, 9.562], [0.268, 0.407, 8.98], [10.648, 2.937, 10.519], [8.849, 6.71, 6.118], [6.744, 0.021, 4.962], [9.715, 0.408, 4.131], [3.337, 7.088, 3.759], [7.189, 7.019, 1.045], [6.582, 3.48, 8.013], [9.289, 5.664, 3.177], [7.519, 4.02, 0.37], [3.332, 6.758, 8.161], [9.787, 3.886, 7.774], [5.708, 2.257, 2.679]], "O": [[9.918, 8.1, 6.807], [4.345, 6.703, 6.627], [8.086, 1.274, 4.199], [6.794, 0.358, 9.206], [0.025, 9.456, 1.083], [7.745, 6.583, 2.725], [3.001, 6.035, 2.17], [10.741, 4.614, 9.492], [6.879, 1.217, 1.638], [10.456, 7.513, 9.962], [5.047, 6.338, 4.06], [7.022, 3.088, 9.754], [3.857, 8.489, 8.459], [10.01, 2.254, 8.755], [9.465, 10.338, 9.002], [7.709, 8.739, 0.594], [5.448, 6.476, 1.043], [2.667, 0.85, 4.83], [7.735, 0.006, 6.608], [5.237, 9.983, 0.583], [2.958, 3.562, 5.729], [9.096, 3.869, 3.856], [3.762, 8.847, 3.43], [7.069, 7.022, 5.78], [4.079, 3.155, 2.64], [7.047, 8.238, 8.414], [1.658, 6.057, 7.797], [10.496, 5.836, 1.835], [2.415, 0.598, 1.772], [6.629, 3.843, 1.995], [10.145, 1.009, 2.449], [2.146, 9.364, 6.126], [1.423, 9.739, 9.231], [3.209, 5.912, 9.877], [1.544, 3.757, 0.449], [0.217, 3.988, 6.377], [9.201, 3.328, 0.786], [1.202, 3.659, 3.494], [10.706, 1.571, 5.209], [2.342, 3.227, 8.6], [9.915, 6.486, 4.683], [6.175, 5.222, 7.801], [2.977, 8.447, 0.478], [6.963, 9.518, 3.672], [0.52, 1.233, 10.646], [9.094, 5.687, 7.682], [1.257, 0.745, 7.396], [10.753, 9.85, 4.659], [8.168, 3.026, 7.081], [7.922, 5.803, 10.636], [5.277, 2.293, 7.478], [1.869, 6.741, 4.765], [6.098, 4.03, 5.154], [4.411, 2.258, 10.731], [5.497, 1.376, 4.336], [3.866, 0.198, 8.562], [5.312, 9.954, 6.045]], "Zn": [[1.927, 5.224, 5.926], [6.732, 10.097, 1.882], [5.527, 8.297, 7.089], [1.162, 8.477, 10.711], [3.893, 9.742, 10.052], [2.695, 2.529, 3.922], [2.926, 2.387, 1.03], [0.454, 8.032, 5.134], [6.627, 9.422, 9.924], [8.619, 2.205, 2.287], [8.592, 9.347, 7.492], [1.707, 2.604, 6.921], [9.468, 9.179, 10.621], [3.548, 9.875, 1.845], [6.089, 1.433, 10.639], [4.708, 2.713, 5.638], [1.35, 4.941, 2.094], [3.836, 2.14, 8.944], [9.969, 5.89, 0.026], [7.454, 6.338, 8.714], [10.808, 6.981, 8.159], [8.373, 1.165, 8.236], [7.756, 3.034, 5.129], [5.108, 5.018, 2.581], [5.658, 0.323, 7.595], [3.712, 10.059, 4.925], [6.582, 7.664, 3.95]]}}, "structure_relaxed_by_dft": {"cubic_cell_side_angstrom": 10.797, "positions_angstrom": {"Ga": [[3.711, 6.75, 0.607], [2.569, 9.873, 7.76], [0.643, 0.282, 1.467], [5.653, 5.624, 5.868], [1.089, 0.085, 5.557], [10.663, 3.279, 4.614], [1.827, 4.654, 9.475], [0.294, 0.419, 8.978], [10.627, 2.938, 10.495], [8.795, 6.692, 6.105], [6.697, 0.016, 4.948], [9.611, 0.376, 4.111], [3.331, 7.058, 3.745], [7.187, 7.012, 1.041], [6.548, 3.478, 7.973], [9.268, 5.642, 3.165], [7.481, 4.018, 0.364], [3.331, 6.742, 8.128], [9.771, 3.87, 7.746], [5.688, 2.245, 2.669]], "O": [[9.872, 8.084, 6.787], [4.269, 6.675, 6.548], [8.002, 1.287, 4.186], [6.784, 0.349, 9.174], [0.048, 9.399, 1.137], [7.729, 6.565, 2.722], [3.023, 5.989, 2.159], [10.683, 4.601, 9.429], [6.872, 1.222, 1.62], [10.428, 7.488, 9.949], [5.041, 6.306, 4.032], [7.002, 3.069, 9.706], [3.877, 8.468, 8.428], [9.999, 2.222, 8.735], [9.454, 10.295, 8.992], [7.69, 8.74, 0.6], [5.452, 6.465, 1.022], [2.632, 0.844, 4.867], [7.718, 0.016, 6.583], [5.209, 9.992, 0.575], [2.941, 3.556, 5.65], [9.053, 3.842, 3.825], [3.776, 8.815, 3.426], [7.012, 7.016, 5.77], [4.056, 3.142, 2.613], [7.016, 8.203, 8.395], [1.639, 6.041, 7.787], [10.488, 5.842, 1.834], [2.421, 0.636, 1.855], [6.61, 3.839, 2.0], [10.058, 0.996, 2.438], [2.103, 9.275, 6.091], [1.486, 9.722, 9.261], [3.227, 5.883, 9.831], [1.543, 3.776, 0.419], [0.235, 3.969, 6.337], [9.177, 3.358, 0.785], [1.16, 3.544, 3.394], [10.613, 1.531, 5.204], [2.325, 3.216, 8.526], [9.884, 6.434, 4.691], [6.099, 5.218, 7.763], [2.978, 8.427, 0.512], [6.981, 9.479, 3.657], [0.57, 1.238, 10.651], [9.041, 5.667, 7.658], [1.255, 0.711, 7.37], [10.678, 9.774, 4.601], [8.149, 3.022, 7.063], [7.903, 5.794, 10.584], [5.264, 2.276, 7.42], [1.839, 6.684, 4.705], [6.072, 3.996, 5.118], [4.389, 2.276, 10.677], [5.412, 1.324, 4.293], [3.86, 0.216, 8.503], [5.293, 9.902, 6.021]], "Zn": [[1.922, 5.209, 5.917], [6.748, 10.074, 1.87], [5.518, 8.245, 7.047], [1.17, 8.411, 10.71], [3.816, 9.75, 10.021], [2.676, 2.459, 3.854], [2.897, 2.403, 1.003], [0.443, 7.976, 5.102], [6.563, 9.376, 9.889], [8.584, 2.254, 2.295], [8.555, 9.319, 7.497], [1.731, 2.556, 6.843], [9.451, 9.167, 10.616], [3.561, 9.869, 1.857], [6.051, 1.413, 10.597], [4.667, 2.682, 5.587], [1.37, 4.922, 2.094], [3.826, 2.149, 8.885], [9.935, 5.847, 0.031], [7.403, 6.306, 8.691], [10.736, 6.96, 8.141], [8.352, 1.169, 8.224], [7.738, 3.033, 5.127], [5.061, 4.99, 2.549], [5.652, 0.313, 7.568], [3.687, 10.021, 4.918], [6.555, 7.642, 3.926]]}}, "run_times": ["melt and quench on the learned potential PET-MAD-S 1.6 (with VASP's single points, to correct its pressure), 6 runs (102 to 104 atoms): 1,926 to 5,199 s each on 16 vCPUs (AMD EPYC, Intel Xeon).", "r²SCAN+rVV10 relaxation in VASP, 6 runs (102 to 104 atoms): 949 to 1,533 s each on 16 vCPUs (AMD EPYC, Intel Xeon).", "r²SCAN response to a field in VASP, 4 runs (102 to 104 atoms): 1,469 to 4,983 s each on 16 vCPUs (AMD EPYC, Intel Xeon).", "r²SCAN+rVV10 force constants in VASP, 4 runs (102 to 104 atoms): 1,203 to 3,225 s each on 16 vCPUs (AMD EPYC, Intel Xeon).", "r²SCAN+rVV10 elastic constants in VASP, 6 runs (102 to 104 atoms): 2,086 to 3,724 s each on 16 vCPUs (AMD EPYC, Intel Xeon).", "HSE06 levels in VASP, 4 runs (102 to 104 atoms): 259 to 373 s each on 16 vCPUs (AMD EPYC, Intel Xeon).", "r²SCAN optical spectrum in VASP, 4 runs (102 to 104 atoms): 1,265 to 2,933 s each on 16 vCPUs (AMD EPYC, Intel Xeon)."]}